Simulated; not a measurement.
{"formula": "InCr5Se8", "space_group": "C2/m", "property": "refractive index and optical absorption", "method": {"name": "r²SCAN by independent particles, moved to HSE06's gap, without excitons, local fields, phonons or spin–orbit coupling", "program": "dft", "known_error": "We have no test on magnets, and in our tests on 54 other crystals with direct gaps over 1.2 eV, it missed the refractive index measured below the gap by 3% on average."}, "notes": ["In a magnet one shift for all transitions is crude, and those within an ion's own shell, which colour many such crystals, are missing.", "Spin–orbit coupling, which is left out, may change the gap and this spectrum.", "HSE06 can open a false gap in a magnetic chalcogenide, pnictide or intermetallic compound of V, Cr, Fe, Co or Ni that is really a metal, or make a real gap far too wide: in one of our tests three times the measured one.", "The onsets share the error of HSE06's gap. In our tests on 44 magnetic insulators of 3d metals, HSE06 missed the measured gap, mostly an edge of absorption, by 0.7 eV on average, and was usually too wide.", "Coordinates of k are in the reciprocal axes of the conventional cell.", "The remaining notes are on the crystal's structure and ground state.", "r²SCAN can choose the wrong magnetic order, or give one to a crystal that really has none."], "caution": "The crystal's structure or ground state is in some doubt; see the notes after the results.", "structure": {"cell": {"a": 18.967, "b": 3.658, "c": 9.061, "beta": 105.39}, "sites": [["In", "2a", 0, 0, 0], ["Cr", "2d", 0, 0.5, 0.5], ["Cr", "4i", 0.1575, 0, 0.4731], ["Cr", "4i", 0.2044, 0, 0.8342], ["Se", "4i", 0.0762, 0, 0.6513], ["Se", "4i", 0.2622, 0, 0.3446], ["Se", "4i", 0.33, 0, 0.0104], ["Se", "4i", 0.4172, 0, 0.6797]], "relaxed_in": "r²SCAN", "starting_structure": "a calculated one from the Materials Project"}, "values": {"refractive_index_at_long_wavelengths": 3.56, "electronic_permittivity": 12.7, "refractive_index_at_589_nm": 3.56, "refractive_index_at_589_nm_by_polarisation": {"at 18° from c": 3.09, "along b": 3.56, "at 33° from a": 3.97}, "birefringence_at_long_wavelengths": 0.221, "birefringence_at_589_nm": 0.889, "abbe_number": null, "onset_of_direct_absorption_at_1_per_μm_eV": 1.16, "onset_above_band_gap_eV": 0.3, "onset_of_direct_absorption_at_10_per_μm_eV": 1.34, "direct_absorption_at_589_nm_per_μm": 31, "efficiency_of_an_ideal_solar_cell_0.5_μm_thick_by_direct_absorption_percent": 22.6}, "ground_state": {"method": "r²SCAN", "program": "dft", "energy_above_hull_meV_per_atom": 16, "magnetic_order": "ferromagnetic"}, "notes_on_the_results": {"notes": ["Every transition is moved up by 0.40 eV, which makes the least direct gap 1.03 eV, as in HSE06. The band gap in HSE06 is 0.86 eV, and without phonons nothing is absorbed between the two.", "The transition across r²SCAN's least direct gap, at a point near k = (0, 0.16, 0), is weak: its Kane energy 2|p|²/m is 0.16 eV, as a mean over polarisations. The first transition at that point whose mean Kane energy is 1 eV or more lies 1.64 eV higher.", "Some polarisation reaches 1 per μm at 1.14 eV, and at 1.32 eV all of them do, a spread of 0.19 eV. The first polarisation lies nearly perpendicular to the ab plane and the last perpendicular to the bc plane, 81° apart.", "Up to 8 eV, the mean ε₂, smoothed by 0.1 eV, has peaks of 10 at 1.8 eV and 11 at 3.8 eV.", "Light of 589 nm lies above the direct gap, so the index there is the real part of a complex one, which we haven't tested and which can change fast with the wavelength. The mean index doesn't rise from 656 nm to 486, where it is 3.74 and 3.33, so it has no Abbe number.", "Sunlight (AM1.5G) offers 52.2 mA/cm² above the band gap of 0.86 eV, of which a film 500 nm thick on a mirror, with no reflection at its front, absorbs 43.2 by direct transitions. With only the radiative loss of a perfect absorber with that gap, a film's efficiency would be 22.6%.", "The remaining notes are on the crystal's structure and ground state.", "The gap depends on the magnetic order: on the k-points of the final runs in r²SCAN, an order with opposed spins at +3.7 meV per Cr has a gap about 0.4 eV wider than the given order's.", "Without a U, the gap in r²SCAN of a compound with moments on an open d shell can be several times too narrow."]}, "run_times": {"this_property": ["HSE06 single point with band energies, 2 runs (14 atoms, 36 k-points, bands at 10 k-points, spin-polarised): 78 to 88 s each on 16 vCPUs (AMD EPYC).", "PBEsol+U single point, 6 runs (14 atoms, 10 k-points, spin-polarised): 9 to 18 s each on 4 vCPUs (AMD EPYC), summing to 90 s.", "PBEsol+U search for the lowest filling of the orbitals (14 atoms, 10 k-points, spin-polarised, light settings): 26 s on 4 vCPUs (AMD EPYC).", "r²SCAN single point with independent-particle optics (14 atoms, 150 k-points, 75-point k-mesh for the optics, 196 bands, k·p interpolation between the k-points, spin-polarised): 57 s on 16 vCPUs (AMD EPYC).", "r²SCAN single point with independent-particle optics (14 atoms, 150 k-points, 1 k-point for the optics, 46 empty bands, spin-polarised): 56 s on 16 vCPUs (AMD EPYC).", "Together these used 82 vCPU-minutes."]}}